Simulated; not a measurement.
{"formula": "NiO", "space_group": "Fm-3m", "property": "relaxed structure and formation energy", "method": {"name": "r²SCAN+U (U = 2.4 eV on Ni)", "program": "dft", "known_error": "On oxides and halides with a U in our tests, it missed measured formation enthalpies by 0.03 eV per atom and volumes by 1% on average. Its competing phases and elements may have used one too. Put on one zero, their energies agreed within 0.13 meV per atom in nine of ten, but about one magnetic run in fifty ended in another state."}, "notes": ["A learned potential took the relaxation's first steps, and DFT finished it. No distortion of lower symmetry was looked for, except any that an order of spins or orbitals brings, so the crystal may be unstable against one.", "The hull is built from a list of measured and predicted phases of these elements, in the same method. Most of those were relaxed by a learned potential and then loosely by DFT, which in a few left the potential's cell as it was.", "The energies of the metals with a U, and of O₂, F₂ and Cl₂, each have a shift that is fitted to measured formation enthalpies.", "The formation energy is relative to Ni's fitted energy and O₂'s fitted energy.", "Its gap is called direct or indirect in the zone of the magnetic cell, which is twice as large as the crystal's primitive cell and folds its bands.", "In our tests on oxides of divalent Mn or Ni, the gap in r²SCAN with a U was mostly too narrow, by up to 1.8 eV.", "r²SCAN+U can choose the wrong magnetic order, or give one to a crystal that really has none."], "caution": "Some of these results are doubtful; see the notes after them.", "structure": {"cell": {"a": 4.183}, "sites": [["Ni", "4a", 0, 0, 0], ["O", "4b", 0.5, 0.5, 0.5]], "relaxed_in": "r²SCAN+U (U = 2.4 eV on Ni)", "before_relaxation": {"source": "a measured one from the Crystallography Open Database", "space_group": "Fm-3m", "cell": {"a": 4.177}, "sites": [["Ni", "4a", 0, 0, 0], ["O", "4b", 0.5, 0.5, 0.5]]}}, "values": {"formation_energy_eV_per_atom": -1.234, "energy_above_hull_meV_per_atom": 0, "band_gap_eV": 3.44, "gap_is_direct": false, "least_direct_gap_eV": 3.86, "density_g_per_cm3": 6.78, "volume_Å3_per_atom": 9.15, "magnetic_order": "antiferromagnetic", "kind_of_order_is_decided_in_this_method": true, "net_moment_μB_per_formula_unit": 0.0, "dimensions_of_bonding": 3, "is_polar": false, "nearest_neighbours_Å": {"Ni–O": 2.09}, "neighbours": {"Ni": "6 O at 2.09 Å [NiO₆ octahedron]", "O": "6 Ni at 2.09 Å"}, "shortest_distances_of_other_pairs_Å": {"Ni–Ni": 2.96}, "lowest_mixture_of_other_formulas": [{"formula": "Ni17O18", "space_group": "P-1", "share_of_atoms": 0.972, "formation_energy_eV_per_atom": -1.173, "structure_is_by_analogy": true}, {"formula": "Ni", "share_of_atoms": 0.028}], "energy_above_that_mixture_meV_per_atom": -93}, "measured": ["Measured at an unlisted temperature: a = 4.177 Å (Malingowski et al., Inorganic Chemistry, 2012; COD 4329325). The relaxed volume is 0.4% larger.", "The measured enthalpy of formation is −1.242 eV per atom, at 298.15 K, by combustion calorimetry, taken here to be of the form with space group Fm-3m (quoted by Hummel and Thoenen, Report TM-44-14-05, 2014).", "The measured band gap is 4 eV, at an unstated temperature, by x-ray emission and absorption, on a powder, taken here to be of the form with space group Fm-3m (Kurmaev et al., Physical Review B, 2008).", "Another published value of the band gap is 4.3 eV, at an unstated temperature, by photoemission and inverse photoemission, taken here to be of the form with space group Fm-3m (quoted by Haupricht et al., arXiv:1210.6675, 2012).", "The measured optical gap is 3.8 eV, at an unstated temperature, by optical reflectance, taken here to be of the form with space group Fm-3m (quoted by Aytan et al., arXiv:1710.06386, 2017).", "The measured magnetic order is antiferromagnetic, in a type-II pattern (quoted by Daradkeh et al., ACS Omega, 2025).", "The measured ordered moment of its Ni atoms is 1.94 μB, at 2 K, by neutron diffraction, on a powder (Pomjakushin, Acta Crystallographica Section B: Structural Science, Crystal Engineering and Materials, 2024).", "The measured Néel temperature is 523 K (quoted by Haupricht et al., arXiv:1210.6675, 2012).", "The measured top of the magnon band is about 117 meV, at 78 K, by inelastic neutron scattering, on a crystal with four domains (Hutchings and Samuelsen, Physical Review B, 1972).", "The measured speed of spin waves is about 37.98 km/s, at 78 K, by inelastic neutron scattering, on a crystal with four domains (Hutchings and Samuelsen, Physical Review B, 1972).", "The measured bulk modulus is 199 GPa (quoted by Eklund et al., Crystal Growth & Design, 2023).", "The measured isotropic shear modulus is 90.8 GPa, at 298 K, from the elastic constants (assessed by Pitike et al., arXiv:2004.06613, 2020). In a magnet, the spins and their domains can soften a measured modulus.", "The measured isotropic Young's modulus is 231.9 GPa, at 298 K, from the elastic constants (assessed by Pitike et al., arXiv:2004.06613, 2020). In a magnet, the spins and their domains can soften a measured modulus.", "The measured isotropic Poisson's ratio is 0.28, at 298 K, from the elastic constants (assessed by Pitike et al., arXiv:2004.06613, 2020).", "The measured Debye temperature is 595 K, from the low-temperature heat capacity, on a single crystal (White, The Journal of Chemical Physics, 1974).", "The measured melting point is about 2230 K (quoted by Keem and Honig, CINDAS Report 52, 1978).", "The measured heat capacity is 22.2 J/(K·mol of atoms), at 298.15 K, from several heat-capacity studies (quoted by Hummel and Thoenen, Report TM-44-14-05, 2014).", "The measured standard entropy is 19 J/(K·mol of atoms), at 298.15 K, from heat capacities above 54 K (quoted by Archer, Journal of Physical and Chemical Reference Data, 1999).", "The measured thermal conductivity of the lattice is 30 W/(m K), at 300 K, by time-domain thermoreflectance, on a single crystal (Sun et al., Materials Today Physics, 2023).", "The measured highest infrared-active phonon that isn't an LO mode is 399 cm⁻¹, at room temperature, by infrared reflectivity, on a single crystal (Kant et al., 2010).", "The measured static permittivity is 11.9, at 100 kHz and above, where it is constant, at 298 K, by dielectric spectroscopy, on a single crystal (Rao and Smakula, Journal of Applied Physics, 1965).", "The measured electronic permittivity is 5.25, at room temperature, by infrared reflectivity, on a single crystal (Kant et al., 2010).", "The measured refractive index is 2.37, for light of 671 nm (assessed by Fleischer et al., U.S. Geological Survey Bulletin 1627, 1984).", "The measured elastic constants are C₁₁ = 271 GPa, C₁₂ = 125 GPa and C₄₄ = 105 GPa, at 298 K (quoted by Pitike et al., arXiv:2004.06613, 2020). In a magnet, the spins and their domains can soften a measured modulus.", "A measured enthalpy of formation is usually for about 298 K, and from the elements in their standard states. It includes zero-point motion and the heat that the compound and its elements take up from 0 K, which a calculated formation energy leaves out.", "A measured gap includes the effects of vibrations and of spin–orbit coupling, which usually narrow it, and an optical one is lower again by the exciton's binding. Where the gap is indirect, a value that isn't said to be direct or indirect may be the lowest direct gap.", "A real order can be non-collinear, or repeat over a longer distance than any of the few arrangements that are calculated.", "An ordered moment that is measured by neutrons includes the orbital part, and in an antiferromagnet is lowered by zero-point fluctuations of the spins, while a calculated one is the spin within a sphere.", "Measured: band gap 4.0 eV (rock-salt, approximate, gap for the d states).", "Measured on NiO (R-3m): band gap 4.0 eV (powder, O K-edge x-ray emission and absorption).", "Measured: band gap 4.2 eV (rocksalt).", "Measured: band gap 3.7 eV (rock salt).", "Measured: density 6.8 g/cm³ (NaCl type, pycnometry).", "Measured: density 6.67 g/cm³ (cubic, 298 K).", "Measured: density 6.67 g/cm³ (bunsenite).", "Measured: formation enthalpy -239.7 kJ/mol (rocksalt, 298 K).", "Measured: formation enthalpy -244 kJ/mol (298 K).", "Measured: formation enthalpy -240 kJ/mol (cubic, 298 K).", "Measured: volume 9.08 Å³/atom (diffraction).", "Measured: volume 9.11 Å³/atom (diffraction).", "Measured: volume 9.12 Å³/atom (diffraction)."], "notes_on_the_results": {"notes": ["Through its 6 O, Ni shares edges with 12 Ni, and corners with 6 Ni (Ni–O–Ni 180°).", "No other structure of this formula was found to lie lower.", "The relaxed crystal is itself among the listed phases, one from the Materials Project, and the Materials Project or the COD lists a sample in its space group.", "The lowest calculated mixture of competing phases rests on the fitted energy of Ni, with which that metal's compounds are usually off by 0.1 eV for each of its atoms, and seldom by over 0.3. Alloys and other metal-rich compounds of Ni are left out in r²SCAN+U, and one of them might lower the mixture.", "Occupations of the d shells' natural orbitals, out of 1 for each spin, with U = 2.4 eV on Ni: Ni, majority 1.00 × 3, 0.99 × 2 and minority 1.00 × 3, 0.16 × 2."]}, "run_times": {"relaxation_and_ground_state": ["r²SCAN+U single point, 10 runs: from 2 s (2 atoms, 8×8×8 k-mesh, light settings) to 7 s (4 atoms, 1,323 k-points, spin-polarised) on 4 vCPUs (Intel Xeon), summing to 35 s.", "r²SCAN+U relaxation, 2 runs (spin-polarised, 5 steps): 7 s (4 atoms, 256 k-points) and 10 s (2 atoms, 8×8×8 k-mesh) on 4 vCPUs (Intel Xeon).", "r²SCAN+U single point with band energies, 2 runs (4 atoms, 1,323 k-points, spin-polarised): 10 s (bands at 35 k-points) and 11 s (bands at 156 k-points) on 4 vCPUs (Intel Xeon).", "Together these used 4.9 vCPU-minutes."]}}